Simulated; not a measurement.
{"formula": "Sr2O(CN2)", "space_group": "R-3m", "property": "point defect", "of": {"defect": "interstitial H"}, "method": {"name": "r²SCAN supercell at one k-point, searched from several starting structures in PBEsol, corrected for its size, and set against HSE06's band edges", "program": "VASP 6.6.1, with our DFT code for the band edges and the permittivity, and pydefect 0.10.1 for the correction", "known_error": "Hydrogen's levels were 0.07 eV from measured ones on average in eight semiconductors, though in wide gaps it came out deep where a shallow state is also seen; formation energies were 0.5 eV off for Schottky and Frenkel pairs, nearly all in halides, and a like calculation of neutral oxygen vacancies was 0.8 eV off."}, "notes": ["Charges from +1 to −1 were calculated, in a supercell of 48 atoms whose images lie 9.9 Å apart. There, at one mean-value k-point, away from Γ, VASP relaxed eleven defect structures with PBEsol, and then, with r²SCAN, the best at each charge that the defect held. A relaxation stops, often at its first step in the second functional, once it is predicted to gain under 4 meV more in the first or 8 meV in the second, and that gain is counted. One that runs out of steps may have up to 50 meV left. The size correction (after Kumagai and Oba) uses a static permittivity of 10.6 to 11.8 by axis.", "Only its likeliest places were calculated, so a lower one may have been missed. Only the nearest neighbours are listed, so longer bonds may be left out. HSE06 often makes so wide a gap too narrow, by a few tenths of an eV or, in the widest, by over 2 eV, so levels may lie further from one edge or both than is given, and one just inside the true gap may be missed. The edges' error also passes into the formation energies of charged states, and of those with a shallow or localised carrier.", "The remaining notes are on the crystal's structure and ground state.", "The gap in r²SCAN is typically 20 to 30% too narrow, by our tests."], "structure": {"cell": {"a": 3.806, "c": 24.217}, "sites": [["Sr", "6c", 0, 0, 0.2268], ["C", "3a", 0, 0, 0], ["O", "3b", 0, 0, 0.5], ["N", "6c", 0, 0, 0.0507]], "relaxed_in": "r²SCAN", "starting_structure": "a calculated one, made by putting other elements into a structure from the Materials Project or the Crystallography Open Database and relaxing it with the learned potential PET-OMat"}, "values": {"host_band_gap_eV": 4.91, "stable_charges": [1, -1], "transition_levels": [{"charges": "+1/-1", "above_valence_band_eV": 2.9, "below_conduction_band_eV": 2.02}], "formation_energy_with_fermi_level_at_valence_band_top_eV": {"+1": -1.07, "0": 2.82, "-1": 4.72}, "formation_energy_with_fermi_level_in_mid_gap_eV": 1.39, "growth_for_these_energies": {"favours_the_defect": "most", "chemical_potentials_from_elements_at_0_K_eV": {"H": -0.71}, "in_equilibrium_with": ["H₂ gas at 1000 K and 1 bar"]}}, "ground_state": {"method": "r²SCAN", "program": "our DFT code", "energy_above_hull_meV_per_atom": 27, "magnetic_order": "none"}, "notes_on_the_results": {"notes": ["Aligned by the mean electrostatic potential, HSE06's valence-band top lies 0.56 eV below r²SCAN's, and its conduction-band bottom 0.32 eV above r²SCAN's, whose gap is 4.03 eV with the supercell's settings. Unless it is said below, a deep level stays put while those edges move, so its depth changes by that edge's shift.", "The level (+1/−1) takes more than one electron at once (negative U), and there the charge 0 lies 1.00 eV higher.", "At a charge of +1, it has 1 O at 0.97 Å. At a charge of −1, it has 4 Sr at 2.14 to 2.25 Å, 1 N at 2.40 Å and 3 O at 2.57 Å.", "In r²SCAN the lowest state at a charge of −1 came from the proton's own structure, and lies 0.29 eV below the best from the other starting structures.", "H₂ is taken as no richer than at 1000 K and 1 bar, and all else is at 0 K. Steam and hydrogen's other gaseous compounds are counted only as solids at 0 K, so in a crystal that hydrogen reduces easily the true formation energy is higher. With the Fermi level less than 1.07 eV above the valence-band top, or less than 0.19 eV below the conduction-band bottom, its energy is below zero, so it would form until it had pushed the Fermi level back."]}, "run_times": {"this_property": ["Our DFT code, r²SCAN single point (6 atoms, 100 k-points): 4 s on 4 vCPUs (AMD EPYC).", "Our DFT code, HSE06 single point with band energies (6 atoms, 50 k-points, bands at 2 k-points): 16 s on 16 vCPUs (AMD EPYC).", "Our DFT code, r²SCAN single point with band energies (6 atoms, 256 k-points, bands at 4 k-points): 6 s on 4 vCPUs (AMD EPYC).", "Our DFT code, r²SCAN DFPT Γ-point phonons, permittivity and Born charges with their ground state (6 atoms, 100 k-points, further k-points of its own for the field's response): 22 s on 4 vCPUs (AMD EPYC).", "pydefect, finite-size charge corrections, 13 runs: 2 to 3 s each on 4 vCPUs, summing to 29 s.", "Its runs, timed or not, include those on the perfect crystal, and any on an element, but not those behind its hull of competing phases."]}}